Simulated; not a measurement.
{"property": "adsorption energy", "adsorbate": "GaMe3", "adsorbate_name": "trimethylgallium", "adsorbate_formula": "C3H9Ga", "surface": "a free monolayer of WSe₂", "series": ["Adsorption of the compounds MMe3 on a free monolayer of WSe₂, changing the central atom M", "Adsorption of GaMe3 on layered materials, changing the material"], "definition": "The energy of the slab with one adsorbate, less those of the relaxed clean slab and the free adsorbate, so that a negative one means binding. It has no zero-point, thermal or spin–orbit term.", "method": "Plane-wave PAW DFT, with a dipole correction and Gaussian smearing of 0.01 eV, extrapolated to none. r²SCAN+rVV10 relaxed the slabs at a cutoff of 570 eV with a shifted 2×2 mesh. rev-vdW-DF2, RPBE-D3, HSE06-D3 and ωB97M-V are self-consistent single points on those structures, at 510 eV (570 for ωB97M-V). D3 is the dftd3 library's, with zero damping for RPBE and Becke–Johnson damping for HSE06. The free adsorbate is in a box, at Γ, relaxed from a conformer that the learned potential OrbMol chose. The DFT code's cutoffs are the middle of a smooth edge, and its single points have its search for lower electronic states. The slab's runs have no spin, and that with the adsorbate was tested for a magnetic state.", "slab": "The sheet has the bulk crystal's lattice, and one atom is held so that it can't drift. Its cell has 32 Se and 16 W, and one adsorbate on one side, which is 0.66 per nm².", "search": "The learned potential PET-MAD with D3 and another learned potential proposed poses from 240 starts and 48 further moves. DFT took a few steps in 10 trials, and went on to relax 4. The search was for the whole molecule, and didn't look for its reactions, whose products may lie much lower. Starts were put in contact, so a barrier may lie between the gas and a structure here.", "known_errors": "Against 9 measured energies of hydrocarbons, N₂ and CO on graphite or graphene, r²SCAN+rVV10 passed our check. It missed them by 0.01 eV on average (3% of their mean), and changes between like cases by 0.02 eV (7%). The other methods' errors in the energies were 6% in rev-vdW-DF2 and 6% in RPBE-D3. None of those adsorbates had Ga, so this case counts as unchecked. In 76 adsorptions of molecules on silicon and, less often, its oxide and nitride, mostly weak ones, the mean differences from our values corrected to CCSD(T) were 8% (0.05 eV) for r²SCAN+rVV10, 10% for rev-vdW-DF2, 12% for ωB97M-V, 15% for RPBE-D3 and 17% for HSE06-D3. In 70 random cases, two searches that were at least as thorough as this one differed by over 0.05 eV in five (by up to 1.2 eV, or about 50%), and in a sixth only one of them found a minimum with the molecule whole. So a lower structure is missed in a few per cent or more. In 25 cases, 1.3 to 2 times the area moved the energy by 0.02 eV on average (1%), and 0.19 at most. In 27 cases on nine crystalline faces, a slab half as thick again moved it by 0.01 eV on average (1%) and 0.08 at most, but on rutile TiO₂(110) the thickness moved it by up to 0.3 eV (12%).", "adsorption_energy_eV": {"r²SCAN+rVV10": -0.5, "rev-vdW-DF2": -0.45, "RPBE-D3": -0.59, "HSE06-D3": -0.78, "ωB97M-V": -0.58}, "agreement": "The 5 functionals agree on the sign. They span 0.33 eV, or 66% of r²SCAN+rVV10's value.", "log10_of_the_desorption_rate_per_s": {"about": "Only an estimate, which takes the binding energy for the barrier. Its prefactor of 1e16 per second is assumed, and could be off by two or three powers of ten. Each 0.1 eV of error in the energy is about another, and r²SCAN+rVV10 mostly binds too strongly, so the true rate is probably higher, and may lie outside the range. A reaction may come first.", "150 °C": {"r²SCAN+rVV10": 10, "range_over_the_functionals": [7, 11]}, "300 °C": {"r²SCAN+rVV10": 12, "range_over_the_functionals": [9, 12]}}, "in_r²SCAN+rVV10": {"geometry": {"about": "A bond here is a distance within 0.4 Å of the sum of two covalent radii, or 0.3 Å with H.", "binding": "No atom of it is within bonding distance of the surface, and it has no ordinary hydrogen bond.", "pair_that_comes_nearest_to_a_bond_ang": {"adsorbate Ga to surface Se": 3.12}, "height_of_its_lowest_Ga_over_the_outermost_Se_ang": 3.13, "largest_move_in_the_slab_but_for_H_ang": {"Se": 0.02}, "shortest_distance_to_its_periodic_images_ang": 8.68}, "parts_of_the_energy_eV": {"straining_the_slab": 0.0, "straining_the_adsorbate": 0.04, "joining_the_two_in_those_shapes": -0.54}, "rVV10's_term_within_the_whole_eV": -0.34, "bader_charges_e": {"net_on_the_adsorbate's_atoms": -0.04}, "dipole_of_the_free_adsorbate_debye": 0.0, "shift_of_the_vacuum_level_on_adsorption_eV": 0.09, "structure": {"about": "In Å, from the slab's nearest atom, with z along the outward normal.", "cell_ang": [[13.2, 0.0, 0.0], [-6.6, 11.431, 0.0], [0.0, 0.0, 24.0]], "adsorbate": ["Ga 0.01 0.00 3.12", "C -0.66 -1.84 3.30", "H -1.71 -1.95 3.02", "H -0.57 -2.12 4.35", "H -0.07 -2.56 2.73", "C 1.93 0.34 3.30", "H 2.13 0.55 4.35", "H 2.26 1.21 2.73", "H 2.55 -0.51 3.01", "C -1.25 1.49 3.30", "H -0.82 2.45 3.01", "H -2.18 1.34 2.73", "H -1.54 1.56 4.36"], "nearest_atoms_of_the_slab": ["Se 0.00 0.00 0.00", "Se 3.31 0.00 -0.01", "Se -1.65 2.87 -0.01", "Se -1.66 -2.86 -0.01", "Se 1.65 -2.86 0.00", "Se -3.30 0.00 0.00", "Se 1.65 2.86 0.00", "Se 0.00 -5.71 -0.01", "Se 4.95 2.86 -0.01", "Se -4.95 2.86 -0.01"]}}, "orbital_levels_from_the_vacuum_eV": {"about": "A thin slab's edges differ from a thick crystal's, and may be those of either face. An empty level within 1.2 eV of the vacuum is left out.", "r²SCAN+rVV10": {"clean_slab_over_the_whole_zone": {"highest_filled": -5.35, "lowest_empty": -3.65}, "free_adsorbate": {"highest_filled": -6.41}, "clean_slab_on_the_mesh": {"highest_filled": -5.4, "lowest_empty": -3.58}, "with_the_adsorbate_on_the_mesh": {"highest_filled": -5.49, "lowest_empty": -3.66, "shares_of_those_on_the_adsorbate": [0.0, 0.0]}}, "HSE06": {"clean_slab_over_the_whole_zone": {"highest_filled": -5.48, "lowest_empty": -3.44}, "free_adsorbate": {"highest_filled": -7.02}, "clean_slab_on_the_mesh": {"highest_filled": -5.54, "lowest_empty": -3.36}, "with_the_adsorbate_on_the_mesh": {"highest_filled": -5.64, "lowest_empty": -3.46, "shares_of_those_on_the_adsorbate": [0.0, 0.0]}}}, "runs_below": "They are those on the slab with its adsorbate, and any that ran out of memory. The references' had like inputs, and are left out with their warnings. The first steps were stopped after six on purpose, which the DFT code can call a failure.", "run_times": ["relaxations with a learned potential, and not DFT (61 atoms): 11 s on one shared H100.", "search for poses with the learned potential PET-MAD-S 1.6.0 and D3 (61 atoms): 580 s on 16 vCPUs (AMD EPYC).", "r²SCAN+rVV10 first steps from several poses in the DFT code, 3 runs (61 atoms): 555 to 1,225 s each on 8 vCPUs (AMD EPYC).", "r²SCAN+rVV10 relaxation, 4 runs (61 atoms): 96 to 800 s each on 8 vCPUs (AMD EPYC).", "r²SCAN+rVV10 single point, 2 runs (61 atoms): 526 to 710 s each on 16 vCPUs (AMD EPYC, Intel Xeon).", "rev-vdW-DF2 and RPBE single points (61 atoms): 123 s on 8 vCPUs (AMD EPYC).", "HSE06 single point (61 atoms): 20 s on one H200.", "ωB97M-V single point (61 atoms): 58 s on one H200."]}